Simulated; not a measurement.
{"step": "Zn(C2H5)* + RuCl4* → Zn(C2H5)Cl* + RuCl3*", "face": "Ru(0001)", "about": "Part of a network of reactions for the thermal atomic layer deposition of Ru on itself. The slab was cut from the crystal at rev-vdW-DF2's lattice (a = 2.711, c = 4.276 Å), and is 6.4 Å thick, with its lowest 50% of atoms held. In rev-vdW-DF2's tests of this slab with Cl, CO and an adatom, a finer k-mesh than the energies' moved an energy of adsorption by up to 0.01 eV (0.5%), a wider cell (where the site was the same) by 0.01 eV (0.6%), and more held layers by 0.07 eV (3.3%), where the percentages are of those energies' mean size.", "method": "Plane-wave PAW DFT in our DFT code. rev-vdW-DF2 made the structures and vibrations, from starts that learned potentials proposed, and r²SCAN+rVV10, optB88-vdW and RPBE are single points on those structures. optB88-vdW is close kin to rev-vdW-DF2, so their agreement shows little, and RPBE has no dispersion, so it binds large fragments too weakly. A star marks what is adsorbed. Each fragment is alone in its cell on a clean face, where a film that grows is crowded and rough. Energies are electronic, with no zero-point energy unless they say so. The slab is Ru64, with its lowest 32 atoms held, in a cell of 1.02 nm² by 25 Å, with a dipole correction. Its k-mesh is 2×2 shifted for structures and 3×3 shifted for energies, which are extrapolated from a Gaussian smearing of 0.2 eV. Each energy had a search for lower electronic states. rev-vdW-DF2's also tested for a magnet, and the other methods have spin only where it found one. Wavenumbers are with the slab held still, so by the reduced mass the stretch of a bond to one of its atoms is too low, by up to about half where that atom is much the lighter. Reactants and products are each at their lowest found, and apart, from runs that aren't among those timed here. For a metal complex that any cycle doses, a whole silane, H2, O2, O3 and N2O, that is only among the forms in which it lands from the gas. Atoms count as bonded within 1.22 times the sum of their covalent radii plus 0.1 Å, and hollows of different stacking aren't told apart.", "search": "The learned potential PET-MAD began 36 scans and 80 guesses with the bonds half made, and refined the lowest. Another learned potential climbed from 32 copies of the lowest tops. DFT tried 1 of the lowest paths, and a lower one may exist. Moves between sites and conformers are taken to be faster than the step. One calculator jumped between all these structures, which is the likely cause of any warning on its trajectory's energy.", "known_errors": ["Against 15 barriers of small molecules on Ru, Rh, Ir and NiAl, derived from measurements (three are those of functionals that match molecular beams, one of them RPBE), the mean absolute error was 0.41 eV (46% of the mean size) in rev-vdW-DF2, 0.50 (55%) in r²SCAN+rVV10, 0.35 (39%) in optB88-vdW and 0.16 (18%) in RPBE. On average rev-vdW-DF2 put the 7 from the gas 0.56 eV (77%) too low, the 5 splittings on the surface 0.29 eV (31%) too low and the 3 recombinations 0.28 eV (22%) too high. In rev-vdW-DF2, 29 differences between them of over 0.2 eV (0.87 on average) were 58% off, and 86% had the right sign. So rev-vdW-DF2 missed our pass mark (0.2 eV and 25%, with differences under 50% off and 85% right in sign). RPBE met it. Trends between faces are barely tested. No measured case had a halogen, a precursor or a large ligand, or was on Mo or a silicide.", "In all 26 whole reactions that were checked against tabulated enthalpies (of metal halides, carbonyls and RuO₄), all four methods put the way from the gaseous precursor to the film too far uphill, by a mean 1.6 to 1.9 eV a molecule (47% to 57% of the mean size). Their spread doesn't show this error, and how it's shared among the steps is unknown.", "A random 162 steps were searched again on PET-MAD alone, about three times as hard and from another seed. In rev-vdW-DF2 its top was over 0.1 eV lower (about 14% of a typical barrier) in 24, and that much higher in 11. Only 10 of the lower ones were converged saddles that lead to the products, and those were at most 0.5 eV lower.", "As a test of the program alone, VASP made r²SCAN+rVV10 single points on the same structures for 1099 steps of smaller fragments without spin. Its barriers differed from our DFT code's by a mean 0.004 eV (0.6% of their mean size), and by at most 0.03."], "outcome": "The top is a saddle that was converged on DFT's forces, with a negative curvature along its mode. DFT relaxations from its two sides gave the structures before and after it. Those could stop at 0.05 eV/Å, so either may be a shelf and no true minimum. It's the highest point of a path of several stages, not all of which DFT followed. The reactants are still whole on both sides of this saddle, so it only changes how they're bound. ", "top_above_the_reactants_eV": {"rev-vdW-DF2": 2.91, "r²SCAN+rVV10": 3.11, "optB88-vdW": 2.79, "RPBE": 2.44, "range": "0.67 eV, 24% of their mean size (0.32 eV without RPBE)"}, "rates": {"about": "By transition-state theory, at kT/h over the highest in free energy of the top and the two sides, with no tunnelling, diffusion or count of equivalent paths. Where two fragments meet, a constant is per site, and is to be multiplied by both coverages. The adsorbate's atoms vibrate harmonically on a rigid slab, with imaginary modes and those under 50 cm⁻¹ raised to that, which understates the entropy of what is loosely bound.", "°C": [200, 300, 400], "forward": {"rev-vdW-DF2_zero_point_change_to_the_top_eV": -0.02, "rev-vdW-DF2_prefactor_over_the_top_at_300_°C_per_s": "2.2e+13", "log10_rate_constant_per_s": {"rev-vdW-DF2": [-17.5, -12.1, -8.3], "r²SCAN+rVV10": [-19.6, -13.9, -9.8], "optB88-vdW": [-16.2, -11.0, -7.4], "RPBE": [-12.5, -8.0, -4.8], "range": [7.1, 5.9, 5.0], "range_without_RPBE": [3.4, 2.9, 2.4]}}}, "in_rev-vdW-DF2": {"apart": {"Zn(C2H5)*": "Zn to 3 Ru", "RuCl4*": "Ru to 3 Ru; Cl to 1 Ru (×2); Cl to 2 Ru (×2)", "RuCl3*": "Ru to 3 Ru; Cl to 1 Ru (×2); Cl to 2 Ru"}, "along_the_path": {"before": {"eV_against_the_top_on_the_structures_mesh": -2.86, "parting_Ru9–Cl10_Å": 2.38, "forming_Zn1–Cl10_Å": 4.02, "bonded": "Zn to 3 Ru; Ru to 1 Ru; Cl to 1 Ru (×2); Cl to 2 Ru (×2)"}, "top": {"eV_against_the_top_on_the_structures_mesh": 0.0, "parting_Ru9–Cl10_Å": 2.28, "forming_Zn1–Cl10_Å": 3.59, "bonded": "Zn to 3 Ru; Cl to 1 Ru (×2); Cl to 2 Ru"}, "after": {"eV_against_the_top_on_the_structures_mesh": -2.85, "parting_Ru9–Cl10_Å": 2.37, "forming_Zn1–Cl10_Å": 3.49, "bonded": "Zn to 3 Ru; Ru to 1 Ru; Cl to 2 Ru (×2); Cl to 1 Ru (×2)"}}, "at_the_top": {"bonds_to_the_slab_Å": {"Zn1–Ru(s)": [2.63, 2.69, 2.76], "Cl10–Ru(s)": [2.39], "Cl11–Ru(s)": [2.42], "Cl13–Ru(s)": [2.41, 2.68]}, "own_bonds_Å": {"Zn1–C2": 1.98, "C2–C5": 1.53, "Ru9–Cl10": 2.28, "Ru9–Cl11": 2.35, "Ru9–Cl12": 2.24, "Ru9–Cl13": 2.29}, "bader_charge_e": -0.64, "bader_charges_e": {"Zn1": 0.47, "C2": -0.26, "C5": 0.04, "Ru9": 0.84, "Cl10": -0.4, "Cl11": -0.46, "Cl12": -0.45, "Cl13": -0.4}, "work_function_eV": {"clean": 5.3, "with_it": 5.45}, "d_band_centre_of_the_bonded_atoms_when_clean_eV": -1.46, "largest_move_of_a_slab_atom_Å": 0.05, "wavenumbers_cm-1": "11i 25 29 31 42 43 48 56 59 68 81 122 127 131 203 205 214 217 224 263 283 298 365 487 603 885 917 980 1103 1203 1361 1400 1441 1443 2917 2935 2972 2979 3001", "structure_Å": "Zn1 0.00 0.00 2.19; C2 0.12 0.03 4.17; H3 -0.92 -0.05 4.54; H4 0.65 -0.89 4.45; C5 0.82 1.28 4.67; H6 0.29 2.20 4.38; H7 1.85 1.36 4.30; H8 0.88 1.29 5.78; Ru9 -1.81 -4.07 3.45; Cl10 -2.70 -2.37 2.21; Cl11 0.26 -3.85 2.34; Cl12 -3.19 -4.26 5.21; Cl13 -2.55 -5.81 2.15; Ru(s) -1.45 -0.90 0.03; Ru(s) 1.28 -0.91 0.00; Ru(s) -0.12 1.46 0.01; Ru(s) -2.82 -3.21 -0.02; Ru(s) -0.07 -3.28 0.01; Ru(s) -1.48 -5.63 -0.01; Ru(s) -4.17 -5.60 0.02"}}, "notes": ["Zn(C2H5)Cl* has no energy, as it relaxed to Zn(C2H5)* + Cl*."], "run_times": ["a search for a fragment's poses with the learned potential PET-MAD (72 atoms): 352 s on 16 vCPUs (AMD EPYC).", "a search for a step's saddles with the learned potential PET-MAD, 2 runs (77 atoms): 2,224 to 2,439 s each on 16 vCPUs (AMD EPYC, Intel Xeon).", "rev-vdW-DF2 search for a saddle and its ends in our DFT code, with the learned potential PET-MAD choosing the steps (77 atoms): 1,744 s on 16 vCPUs (Intel Xeon).", "rev-vdW-DF2 relaxation of a slab in our DFT code (64 atoms): 29 s on 16 vCPUs (AMD EPYC).", "rev-vdW-DF2 single point on a slab in our DFT code, with a search for lower electronic states, 3 runs (64 to 77 atoms): 18 to 1,201 s each on 16 vCPUs (AMD EPYC, Intel Xeon).", "r²SCAN+rVV10 single point on a slab in our DFT code, with a search for lower electronic states, 2 runs (64 to 77 atoms): 115 to 548 s each on 16 vCPUs (AMD EPYC, Intel Xeon).", "optB88-vdW single point on a slab in our DFT code, with a search for lower electronic states, 2 runs (64 to 77 atoms): 35 to 157 s each on 16 vCPUs (AMD EPYC, Intel Xeon).", "RPBE single point on a slab in our DFT code, with a search for lower electronic states, 2 runs (64 to 77 atoms): 31 to 86 s each on 16 vCPUs (AMD EPYC, Intel Xeon).", "searches for saddles and their ends with a learned potential, and not DFT (77 atoms): 92 s on one shared H100.", "rev-vdW-DF2 force constants of an adsorbate by finite differences in our DFT code, 3 runs (77 atoms): 363 to 785 s each on 16 vCPUs (AMD EPYC)."]}